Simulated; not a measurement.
{"formula": "Sc5As3", "space_group": "P6_3/mcm", "property": "altermagnetism and spin splitting", "method": {"name": "r²SCAN", "program": "dft", "known_error": "Its classing of a given order agreed with a second analysis for all 137 antiferromagnets in our tests, so it is as sure as the calculated order and structure."}, "caution": "The crystal's structure or ground state is in some doubt; see the notes after the results.", "structure": {"cell": {"a": 7.942, "c": 5.678}, "sites": [["Sc", "4d", "1/3", "2/3", 0], ["Sc", "6g", 0.2498, 0, 0.25], ["As", "6g", 0.6159, 0, 0.25]], "relaxed_in": "r²SCAN", "starting_structure": "a calculated one from the Alexandria database"}, "values": {"is_altermagnet": false, "largest_spin_moment_within_a_sphere_μB": 0.26}, "ground_state": {"method": "r²SCAN", "program": "dft", "energy_above_hull_meV_per_atom": 11, "magnetic_order": "antiferromagnetic", "kind_of_order_is_decided_in_this_method": false}, "notes_on_the_results": {"notes": ["In the calculated order, spins are parallel out to 2.84 Å, and opposed in all of the Sc1–Sc1 pairs at 4.59 Å and in all at 5.39 Å. An element's sites are numbered as they come in the structure. The real crystal's pattern can be another.", "It isn't an altermagnet, since an inversion takes one spin's atoms to the other's, which makes the two spins' bands the same at every k-point. None of the orders that were searched is one.", "The remaining notes are on the crystal's structure and ground state.", "The crystal lies 11 meV per atom above another structure of this formula, one from the Materials Project in space group Pnma.", "The magnetic order is undecided, since the lowest states are too close to rank with confidence. DFT often gives a metal weak moments that the real one lacks, so this one's may not be real."]}}